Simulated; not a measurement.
{"formula": "Zr4TiGa3", "space_group": "Pmm2", "property": "relaxed structure and formation energy", "method": {"name": "r²SCAN", "program": "dft", "known_error": "On alloys and other crystals with few anions or none in our tests, it missed measured formation enthalpies by 0.05 eV per atom and volumes by 1.5% on average. Its competing phases and elements may have used any of our builds. Put on one zero, their energies agreed within 0.13 meV per atom in nine of ten, but about one magnetic run in fifty ended in another state."}, "notes": ["A learned potential took the relaxation's first steps, and DFT finished it. No distortion of lower symmetry was looked for, except any that an order of spins or orbitals brings, so the crystal may be unstable against one.", "The hull is built from a list of measured and predicted phases of these elements, in the same method. Most of those were relaxed by a learned potential and then loosely by DFT, which in a few left the potential's cell as it was.", "In our tests the cohesive energies of 22 transition metals missed by 0.4 eV per atom on average, and a compound carries its elements' errors in proportion.", "The states at the Fermi level are averaged over about 0.1 eV.", "A label such as Zr1 counts that element's sites, in the structure's order.", "The formation energy is relative to ω-Zr (lower in r²SCAN than its usual form), ω-Ti (lower in r²SCAN than its usual form) and α-Ga.", "Our list of phases has no other structure of this formula, so none was compared."], "values": {"formation_energy_eV_per_atom": -0.477, "energy_above_hull_meV_per_atom": 112, "cohesive_energy_eV_per_atom": 4.97, "band_gap_eV": 0.0, "states_at_fermi_level_per_eV_per_atom": 0.82, "unenhanced_sommerfeld_coefficient_mJ_per_K2_per_mol_of_atoms": 1.93, "density_g_per_cm3": 6.58, "volume_Å3_per_atom": 19.62, "magnetic_order": "none", "dimensions_of_bonding": 3, "is_polar": true, "nearest_neighbours_Å": {"Ga–Ga": 2.54, "Ti–Ga": 2.57, "Zr–Ga": 2.82, "Zr–Ti": 2.86}, "neighbours": {"Zr1": "6 Ga (4 at 2.84 and 2 at 3.02 Å), 1 Ti at 2.96 Å and 8 Zr (4 at 3.45, 2 at 3.68 and 2 at 3.76 Å)", "Zr2": "7 Ga (5 at 2.83 and 2 at 2.98 Å) and 8 Zr (4 at 3.44, 2 at 3.68 and 2 at 3.76 Å)", "Zr3": "5 Ga (1 at 2.82 and 4 at 2.83 Å), 2 Ti at 3.03 Å and 8 Zr (4 at 3.44, 2 at 3.76 and 2 at 3.79 Å)", "Zr4": "4 Ti at 2.86 Å, 3 Ga (1 at 2.89 and 2 at 3.11 Å) and 8 Zr (4 at 3.45, 2 at 3.76 and 2 at 3.79 Å)", "Ti": "2 Ga at 2.57 Å (101° apart) and 7 Zr (4 at 2.86, 1 at 2.96 and 2 at 3.03 Å)", "Ga1": "2 Ti at 2.57 Å (101° apart) and 7 Zr (5 at 2.83 and 2 at 3.11 Å)", "Ga2 and Ga3": "2 Ga at 2.54 Å (103° apart) and 7 Zr at 2.82 to 3.02 Å"}, "shortest_distances_of_other_pairs_Å": {"Ti–Ti": 3.76}, "lowest_mixture_of_other_formulas": [{"formula": "Zr3Ti2Ga3", "space_group": "P6_3/mcm", "share_of_atoms": 0.5, "formation_energy_eV_per_atom": -0.591, "structure_is_from": "the Materials Project"}, {"formula": "Zr3Ga2", "space_group": "P4/mbm", "share_of_atoms": 0.312, "formation_energy_eV_per_atom": -0.619, "structure_is_from": "the Materials Project"}, {"formula": "Zr2Ga", "space_group": "I4/mcm", "share_of_atoms": 0.188, "formation_energy_eV_per_atom": -0.53, "structure_is_from": "the Materials Project"}], "energy_above_that_mixture_meV_per_atom": 112}, "structure": {"cell": {"a": 3.757, "b": 3.973, "c": 10.513}, "sites": [["Zr", "1a", 0, 0, 0], ["Zr", "1b", 0, 0.5, 0.2942], ["Zr", "1c", 0.5, 0, 0.4924], ["Zr", "1d", 0.5, 0.5, 0.7992], ["Ti", "1a", 0, 0, 0.7188], ["Ga", "1b", 0, 0.5, 0.5635], ["Ga", "1c", 0.5, 0, 0.2244], ["Ga", "1d", 0.5, 0.5, 0.0743]], "relaxed_in": "r²SCAN", "before_relaxation": {"source": "a calculated one from the Alexandria database", "space_group": "Pmm2", "cell": {"a": 3.72, "b": 4.029, "c": 10.564}, "sites": [["Zr", "1a", 0, 0, 0], ["Zr", "1b", 0, 0.5, 0.2979], ["Zr", "1c", 0.5, 0, 0.4936], ["Zr", "1d", 0.5, 0.5, 0.8011], ["Ti", "1a", 0, 0, 0.7214], ["Ga", "1b", 0, 0.5, 0.5668], ["Ga", "1c", 0.5, 0, 0.2268], ["Ga", "1d", 0.5, 0.5, 0.0745]]}}, "notes_on_the_results": {"notes": ["No lower state came from starting with parallel or opposed spins."]}, "run_times": {"relaxation_and_ground_state": ["The learned potential PET-MAD, first guess at the structure, which DFT may not use (8 atoms): 16 s on 4 vCPUs (AMD EPYC).", "r²SCAN single point, 19 runs (8 atoms): from 15 s (288 k-points, light settings) to 1.9 min (288 k-points, spin-polarised, light settings) on 4 vCPUs (Intel Xeon), summing to 18 min.", "r²SCAN single point, 8 runs (16 atoms, spin-polarised): from 20 s to 42 s (both of those: 144 k-points, light settings) on 16 vCPUs, summing to 4.0 min.", "r²SCAN relaxation, 2 runs (8 atoms, 6 steps): 14 s (240 k-points) and 23 s (616 k-points) on 16 vCPUs (AMD EPYC).", "r²SCAN single point with band energies (8 atoms, 288 k-points, bands at 272 k-points): 20 s on 16 vCPUs (AMD EPYC).", "Together these used 2.5 vCPU-hours."]}}